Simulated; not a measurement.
{"formula": "CdZn4Te4S", "space_group": "Imm2", "property": "point defect", "of": {"defect": "N on S's site"}, "method": {"name": "HSE06 supercell at one k-point, with the atoms held where r²SCAN+rVV10 left them after a search in PBEsol, and corrected for its size", "program": "VASP 6.6.1, with our DFT code for the band gap and the permittivities, and pydefect 0.10.1 for the correction", "known_error": "Only two deep acceptors' levels were checked, which were 0.06 and 0.13 eV deeper than measured."}, "notes": ["Charges from +1 to −1 were calculated, in a supercell of 50 atoms whose images lie 10.5 Å apart. There, at one mean-value k-point, away from Γ, VASP relaxed ten defect structures with PBEsol, and then, with r²SCAN+rVV10, the best at each charge that the defect held. A relaxation stops, often at its first step in the second functional, once it is predicted to gain under 4 meV more in the first or 8 meV in the second, and that gain is counted. One that runs out of steps may have up to 50 meV left. The size correction (after Kumagai and Oba) uses a static permittivity of 10.2 to 10.3 by axis.", "Only the nearest neighbours are listed, so longer bonds may be left out.", "A shallow level's depth isn't the hybrid's own, since the model takes its mass and permittivity from the study in r²SCAN.", "The remaining notes are on the crystal's structure and ground state.", "The gap in r²SCAN+rVV10 is typically 20 to 30% too narrow, by our tests.", "With spin–orbit coupling a gap in r²SCAN+rVV10 is usually too narrow, so it needn't be nearer the real one than the gap without."], "caution": "Some of these results are doubtful; see the notes after them.", "values": {"host_band_gap_eV": 2.01, "stable_charges": [0, -1], "transition_levels": [{"charges": "0/-1", "above_valence_band_eV": 0.05, "below_conduction_band_eV": 1.97, "kind": "shallow acceptor"}]}, "structure": {"cell": {"a": 4.276, "b": 21.19, "c": 6.039}, "sites": [["Cd", "2a", 0, 0, 0], ["Zn", "4d", 0, 0.2031, 0.0543], ["Zn", "4d", 0, 0.4078, 0.0528], ["Te", "4d", 0, 0.1009, 0.3018], ["Te", "4d", 0, 0.3045, 0.3023], ["S", "2b", 0, 0.5, 0.2638]], "relaxed_in": "r²SCAN+rVV10", "starting_structure": "a calculated one, made by putting other elements into a structure from the Materials Project or the Crystallography Open Database and relaxing it with the learned potential PET-OMat"}, "ground_state": {"method": "r²SCAN+rVV10", "program": "our DFT code", "energy_above_hull_meV_per_atom": 28, "magnetic_order": "none"}, "notes_on_the_results": {"notes": ["VASP then ran HSE06 on two of the defect's structures and on the perfect cell, with the atoms held. Those are the states that were stable in r²SCAN or might become so, and the hybrid hasn't tested any other charge. The valence-band top is the perfect cell's highest level, moved by r²SCAN's step from its k-point to the true top, and the gap of 2.0 eV is HSE06's by our DFT code. These values leave out spin–orbit coupling, which narrows the ground state's gap by 0.20 eV.", "As the Fermi level rises through the gap, the defect's charge goes from 0 to −1. (0/−1) is shallow: no deeper state of its hole was found, and a hydrogen-like model with a calculated band mass of 0.37 free-electron masses binds it by roughly 0.047 eV. No positive state was found to be stable in the gap.", "Counting from the valence-band top, the study from r²SCAN+rVV10's energies, in the same gap, has (0/−1) shallow, about 0.047 eV from the valence-band top by a hydrogen-like model.", "At a charge of −1, it has 2 Zn at 1.94 Å and 2 Cd at 2.19 Å, where S had 2 Zn at 2.33 Å and 2 Cd at 2.57 Å.", "In HSE06 some of the charge is in a band at a charge of 0, so that state is left out.", "These further numbers aren't settled. A state at a charge of 0 isn't counted, since some of the charge is in a band. If it is counted, then by HSE06's own states, at 0 and −1, (0/−1) lies 0.11 eV above the valence-band top. The energy of so spread a hole depends on the cell. At its one k-point, the perfect crystal's highest filled level lies 0.17 eV below the valence-band top, and the hole gains up to 0.10 eV by exchange with itself."]}, "run_times": {"this_property": ["Our DFT code, r²SCAN single point (10 atoms, 36 k-points): 5 s on 4 vCPUs (AMD EPYC 9R45).", "Our DFT code, r²SCAN single point (10 atoms, 200 k-points): 8 s on 16 vCPUs (Intel Xeon).", "Our DFT code, r²SCAN single point with band energies, 3 runs (10 atoms): from 15 s (36 k-points, bands at 4 k-points) to 32 s (36 k-points, bands at 60 k-points) on 4 vCPUs (Intel Xeon), summing to 68 s.", "Our DFT code, HSE06 single point with band energies (10 atoms, 48 k-points, bands at 1 k-point): 57 s on 16 vCPUs (AMD EPYC).", "Our DFT code, r²SCAN DFPT Γ-point phonons, permittivity and Born charges with their ground state (10 atoms, 64 k-points, 432-point k-mesh for the density and further k-points of its own for the field's response): 7 s on one H100 GPU.", "pydefect, finite-size charge corrections, 10 runs: 2 to 3 s each on 4 vCPUs, summing to 23 s.", "Its runs, timed or not, include those on the perfect crystal, and the semilocal search for the defect's structures."]}}